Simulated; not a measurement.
{"formula": "ZrNb3Sn2C2", "space_group": "P3m1", "property": "orbital make-up of the electronic states", "method": {"name": "r²SCAN, with Löwdin's projections of the states", "program": "our DFT code", "known_error": "In our tests on 61 crystals, our DFT code and VASP agreed within 0.05 eV on a centre and 1 point on a share nine times in ten, but another choice of orbitals often changes a share by 10 to 60% of itself, and typically moves a centre by 0.1 eV, or by 0.3 for an early metal's d and 0.7 for a metal's p."}, "notes": ["Our DFT code projects the states on free atoms' orbitals, made orthogonal by Löwdin's method, and our own script averages over energy, so counts and shares are approximate.", "A shell's centre is the mean energy of the middle 80% of its filled states, over all its element's atoms, and its marks are the means around their 10% and 90% points. Its count includes its share of the bonds, so a formally empty shell has one too.", "Energies are from the Fermi level, and states are counted down to −17 eV. A shell may have gaps between its marks, so its centre is a mean and needn't be a level. Weight in a distant band can pull a mark far out, and the centre too.", "Densities of states are of both spins, and are converged to about 5%, except beside narrow peaks and in dips. Those at the Fermi level are averaged over about 0.1 eV, so beside a steep edge they take in its tail.", "The rest of the states lies in shells that aren't named, such as most elements' outer s, or in no orbital, as between the atoms. Most metals' empty p shells aren't projected on, so their neighbours' counts and shares take in part of that weight.", "These states are calculated without spin–orbit coupling, which would split Sn 5p."], "structure": {"cell": {"a": 3.275, "c": 14.086}, "sites": [["Zr", "1a", 0, 0, 0], ["Nb", "1a", 0, 0, 0.3373], ["Nb", "1b", "1/3", "2/3", 0.4986], ["Nb", "1b", "1/3", "2/3", 0.8256], ["Sn", "1a", 0, 0, 0.6623], ["Sn", "1b", "1/3", "2/3", 0.1737], ["C", "1c", "2/3", "1/3", 0.4179], ["C", "1c", "2/3", "1/3", 0.9082]], "relaxed_in": "r²SCAN", "starting_structure": "a calculated one from the Open Quantum Materials Database"}, "values": {"filled_shells": {"Zr 4d": {"electrons_per_atom": 3.0, "centre_eV": -2.99, "lower_mark_eV": null, "upper_mark_eV": -0.5}, "Nb 4d": {"electrons_per_atom": 4.1, "centre_eV": -3.19, "lower_mark_eV": null, "upper_mark_eV": -0.5}, "Sn 5s": {"electrons_per_atom": 1.4, "centre_eV": -7.92, "lower_mark_eV": -10.4, "upper_mark_eV": -3.7}, "Sn 5p": {"electrons_per_atom": 2.7, "centre_eV": -3.52, "lower_mark_eV": null, "upper_mark_eV": -1.3}, "C 2p": {"electrons_per_atom": 3.2, "centre_eV": -4.39, "lower_mark_eV": -5.7, "upper_mark_eV": -3.0}}, "states_at_the_fermi_level_per_eV_per_atom": 0.51, "mean_states_per_eV_per_atom_in_ranges_from_the_fermi_level": {"−1.5 to 0 eV": 0.39, "−0.3 to 0 eV": 0.47, "0 to 0.3 eV": 0.48, "0 to 1.5 eV": 0.56}, "shares_at_the_fermi_level_percent": {"Nb 4d": 64, "Zr 4d": 15, "Sn 5p": 11, "C 2p": 5, "Sn 5s": 2, "the rest": 3}, "states_at_the_fermi_level_per_eV_per_atom_of_its_element": {"Zr 4d": 0.62, "Nb 4d": 0.87, "Sn 5s": 0.043, "Sn 5p": 0.22, "C 2p": 0.095}}, "ground_state": {"method": "r²SCAN", "program": "our DFT code", "energy_above_hull_meV_per_atom": 8, "magnetic_order": "none"}, "notes_on_the_results": {"notes": ["Part of Zr 4d lies far down, among the s bands, which pull its lower mark down to −7.9 eV, so that isn't given as a value.", "Part of Nb 4d lies far down, among the s bands, which pull its lower mark down to −7.7 eV, so that isn't given as a value.", "Part of Sn 5p lies far down, among the s bands, which pull its lower mark down to −7.7 eV, so that isn't given as a value.", "Within 1.5 eV of the Fermi level the density of states, per eV and atom and averaged over about 0.1 eV, is highest (0.73) at the upper end of that range. Within 1.5 eV of the Fermi level it is lowest (0.25) at −1.30 eV."]}, "run_times": {"this_property": ["Our DFT code, r²SCAN single point with density of states (8 atoms, 432 k-points, 2,645-point k-mesh for the density of states): 20 s on 16 vCPUs (AMD EPYC)."]}}